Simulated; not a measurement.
{"formula": "Cs3TbF6", "space_group": "Fm-3m", "property": "lattice thermal conductivity", "of": {"temperature_K": 300}, "method": {"name": "harmonic phonons by finite displacements in r²SCAN", "program": "Our DFT code for the forces and phonopy 4.13 for the interpolation, with our own scripts for the force constants and sums", "known_error": "In our tests of r²SCAN, 11 of 136 crystals with a measured structure had an imaginary mode, and in 7 crystals whose lowest mode was at 20i to 73i cm⁻¹, VASP's lay within 9 cm⁻¹ of it."}, "notes": ["Our tests of these vibrations against measurement had no crystal with a partly filled 4f shell in the core.", "The remaining notes are on the crystal's structure and ground state.", "A real form can lie above another if it is made at high pressure or temperature. DFT can also misrank two forms, as r²SCAN puts rutile above anatase, and hcp Co above bcc.", "Tb is calculated as trivalent, with its 4f electrons held in the core, so their moment and levels are left out. Its PAW file is pslibrary's, regenerated with an added f projector that was set by agreement with VASP.", "Tb's filled 4f level can really lie above the anions' bands, and narrow the gap greatly.", "The gap in r²SCAN is usually too narrow, unless a real 4f level lies inside it."], "caution": "Some of these results are doubtful; see the notes after them.", "structure": {"cell": {"a": 9.96}, "sites": [["Cs", "4a", 0, 0, 0], ["Cs", "8c", 0.25, 0.25, 0.25], ["Tb", "4b", 0.5, 0.5, 0.5], ["F", "24e", 0.2812, 0, 0]], "relaxed_in": "r²SCAN", "starting_structure": "a calculated one from the Materials Project"}, "values": {"conductivity_W_per_m_K": null}, "ground_state": {"method": "r²SCAN", "program": "our DFT code", "energy_above_hull_meV_per_atom": 38, "magnetic_order_without_4f_moments": "none"}, "notes_on_the_results": {"notes": ["No conductivity was calculated, since the Boltzmann equation needs every phonon to be real.", "There are imaginary modes at 8 of the 8 wavevectors that were calculated. The lowest calculated mode is 88i cm⁻¹ at Γ. It has 100% of its kinetic energy on F. F moves furthest. So the crystal would distort at 0 K, unless zero-point motion prevents it. Heat can make such a structure stable, which harmonic phonons can't show.", "The remaining notes are on the crystal's structure and ground state.", "The crystal lies 38 meV per atom above another structure of this formula, one from OQMD in space group P2_1/c."]}, "run_times": {"this_property": ["Our DFT code, r²SCAN single point, 5 runs (10 atoms, 4×4×4 k-mesh): 10 to 21 s each on 4 vCPUs (AMD EPYC), summing to 92 s.", "Our DFT code, r²SCAN single point, 33 runs: from 11 s (20 atoms, 32 k-points) to 40 s (40 atoms, 16 k-points) on 16 vCPUs (AMD EPYC), summing to 12 min.", "Our DFT code, r²SCAN DFPT permittivity and Born charges with their ground state (10 atoms, 4×4×4 k-mesh): 39 s on 4 vCPUs (AMD EPYC).", "phonopy, phonon spectrum and thermal properties from given force constants (10 atoms): 2 s on 4 vCPUs (AMD EPYC).", "phonopy, phonon density of states from given force constants (10 atoms): 3 s on 4 vCPUs (AMD EPYC).", "Together these used 3.3 vCPU-hours."]}}